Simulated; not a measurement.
{"formula": "La2Au6Sn", "space_group": "P-3m1", "property": "orbital make-up of the electronic states", "method": {"name": "r²SCAN, with Löwdin's projections of the states", "program": "our DFT code", "known_error": "In our tests on 61 crystals, our DFT code and VASP agreed within 0.05 eV on a centre and 1 point on a share nine times in ten, but another choice of orbitals often changes a share by 10 to 60% of itself, and typically moves a centre by 0.1 eV, or by 0.3 for an early metal's d and 0.7 for a metal's p."}, "notes": ["Our DFT code projects the states on free atoms' orbitals, made orthogonal by Löwdin's method, and our own script averages over energy, so counts and shares are approximate.", "A shell's centre is the mean energy of the middle 80% of its filled states, over all its element's atoms, and its marks are the means around their 10% and 90% points. Its count includes its share of the bonds, so a formally empty shell has one too.", "Energies are from the Fermi level, and states are counted down to −12 eV, or −17 for La 5d, Sn 5s and Sn 5p. A shell may have gaps between its marks, so its centre is a mean and needn't be a level. Weight in a distant band can pull a mark far out, and the centre too.", "Densities of states are of both spins, and are converged to about 5%, except beside narrow peaks and in dips. Those at the Fermi level are averaged over about 0.1 eV, so beside a steep edge they take in its tail.", "The rest of the states lies in shells that aren't named, such as most elements' outer s, or in no orbital, as between the atoms. Most metals' empty p shells aren't projected on, so their neighbours' counts and shares take in part of that weight.", "The d shell of La is wide enough to take in part of the neighbours' states, so its weight in the filled states and at the Fermi level can be too high.", "The f shell of La is empty in the free atom, so its count is mixed in from other states, and its weight in the filled states and at the Fermi level depends much on the projection.", "These states are calculated without spin–orbit coupling, which would split Au 5d and Sn 5p."], "structure": {"cell": {"a": 6.473, "c": 5.62}, "sites": [["La", "2d", "1/3", "2/3", 0.1686], ["Au", "6i", 0.187, 0.813, 0.6737], ["Sn", "1a", 0, 0, 0]], "relaxed_in": "r²SCAN", "starting_structure": "a calculated one from the Alexandria database"}, "values": {"filled_shells": {"La 5d": {"electrons_per_atom": 2.1, "centre_eV": -3.08, "lower_mark_eV": -6.3, "upper_mark_eV": -0.3}, "La 4f": {"electrons_per_atom": 0.2, "centre_eV": -2.51, "lower_mark_eV": -5.7, "upper_mark_eV": -0.2}, "Au 5d": {"electrons_per_atom": 9.6, "centre_eV": -4.72, "lower_mark_eV": -6.0, "upper_mark_eV": -3.2}, "Sn 5s": {"electrons_per_atom": 1.5, "centre_eV": -7.73, "lower_mark_eV": -9.3, "upper_mark_eV": -1.8}, "Sn 5p": {"electrons_per_atom": 3.0, "centre_eV": -3.37, "lower_mark_eV": -6.3, "upper_mark_eV": -0.6}}, "states_at_the_fermi_level_per_eV_per_atom": 0.41, "mean_states_per_eV_per_atom_in_ranges_from_the_fermi_level": {"−1.5 to 0 eV": 0.37, "−0.3 to 0 eV": 0.37, "0 to 0.3 eV": 0.51, "0 to 1.5 eV": 0.64}, "shares_at_the_fermi_level_percent": {"La 5d": 43, "Sn 5p": 12, "Au 5d": 10, "La 4f": 5, "Sn 5s": 1, "the rest": 29}, "states_at_the_fermi_level_per_eV_per_atom_of_its_element": {"La 5d": 0.79, "La 4f": 0.094, "Au 5d": 0.064, "Sn 5s": 0.049, "Sn 5p": 0.44}}, "ground_state": {"method": "r²SCAN", "program": "our DFT code", "energy_above_hull_meV_per_atom": 33, "magnetic_order": "none"}, "notes_on_the_results": {"notes": ["Within 1.5 eV of the Fermi level the density of states, per eV and atom and averaged over about 0.1 eV, is highest (0.80) at the upper end of that range. Within 1.5 eV of the Fermi level it is lowest (0.31) at −1.15 eV."]}, "run_times": {"this_property": ["Our DFT code, r²SCAN single point with density of states (9 atoms, 7×7×7 k-mesh, 12×12×12 k-mesh for the density of states): 24 s on 16 vCPUs (AMD EPYC)."]}}